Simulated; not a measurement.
{"formula": "Cs2NaInF6", "space_group": "Fm-3m", "property": "dielectric response", "method": {"name": "r²SCAN perturbation theory, at 0 K", "program": "dft", "known_error": "In our tests against measurements, in r²SCAN, electronic permittivities of main-group and closed-shell compounds were typically 4% too high (65 crystals), and static ones under 20 were 4% off (85, mostly measured at room temperature)."}, "notes": ["The indices and the reflectance, at normal incidence, hold well below the gap and above the vibrations, and the polarisability is by Clausius and Mossotti's relation.", "Tensors have x along a and y in the plane of a and b, and a Born tensor is that of the atom at its site's listed position, with a row for each direction of the field.", "The listed frequencies are harmonic, at Γ and transverse, with each degenerate set given once. Stability away from Γ wasn't calculated.", "The remaining notes are on the crystal's structure and ground state.", "The gap of a halide in r²SCAN is typically 25 to 35% too narrow, by our tests."], "structure": {"cell": {"a": 8.885}, "sites": [["Cs", "8c", 0.25, 0.25, 0.25], ["Na", "4a", 0, 0, 0], ["In", "4b", 0.5, 0.5, 0.5], ["F", "24e", 0.2644, 0, 0]], "relaxed_in": "r²SCAN", "starting_structure": "a measured one from the Crystallography Open Database"}, "values": {"static_permittivity": 6.52, "electronic_permittivity": 2.27, "ionic_permittivity": 4.26, "refractive_index": 1.51, "principal_refractive_indices": [1.506, 1.506, 1.506], "birefringence": 0.0, "reflectance_below_the_gap": 0.041, "electronic_polarisability_Å3_per_formula_unit": 12.4, "static_permittivity_tensor": [[6.52, 0, 0], [0, 6.52, 0], [0, 0, 6.52]], "electronic_permittivity_tensor": [[2.27, 0, 0], [0, 2.27, 0], [0, 0, 2.27]], "born_charges_e": [{"site": "Cs", "mean": 1.33}, {"site": "Na", "mean": 1.19}, {"site": "In", "mean": 2.96}, {"site": "F", "mean": -1.14, "tensor": [[-1.32, 0, 0], [0, -1.04, 0], [0, 0, -1.04]]}], "infrared_active_frequencies_cm-1": [96, 182, 203, 427], "permittivity_that_each_adds": [1.36, 1.9, 0.68, 0.32], "other_optical_frequencies_cm-1": [76, 107, 154, 212, 345, 479], "highest_polar_longitudinal_frequency_cm-1": 465}, "ground_state": {"method": "r²SCAN", "program": "dft", "energy_above_hull_meV_per_atom": 0, "magnetic_order": "none"}, "notes_on_the_results": {"notes": ["Of the 4.26 that the ions add to the mean permittivity, 1.90 comes from the vibration at 182 cm⁻¹ (kinetic energy 75% Na and 25% F), 1.36 from that at 96 cm⁻¹ (48% Cs, 28% In and 20% F) and 0.68 from that at 203 cm⁻¹ (52% F, 31% In and 17% Na). The polar vibrations' mean frequency, weighted by what each adds and taken over inverse squares, is 139 cm⁻¹.", "The lowest optical vibration's kinetic energy is 100% Cs, and the highest one's 100% F.", "The structure's symmetry forbids piezoelectricity."]}, "run_times": {"this_property": ["r²SCAN DFPT Γ-point phonons, permittivity and Born charges with their ground state (10 atoms, 4×4×4 k-mesh, further k-points of its own for the field's response): 31 s on 4 vCPUs (Intel Xeon 6975P-C)."]}}